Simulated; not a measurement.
{"formula": "NH3", "space_group": "P2_13", "property": "band gap", "method": {"name": "HSE06, without phonons or spin–orbit coupling, but for the values that name the coupling", "program": "dft", "known_error": "In our tests on crystals of molecules or rare-gas atoms, HSE06's gap was 2 to 4.6 eV narrower than our G₀W₀'s and 3.8 narrower than one measured band gap, though 0.3 above one edge of absorption."}, "notes": ["The remaining notes are on the crystal's structure and ground state.", "One of its competing phases is an azide, and r²SCAN makes azides too stable beside N₂. So an azide can seem stable though the real one would release energy by giving off N₂."], "caution": "The crystal's structure or ground state is in some doubt; see the notes after the results.", "structure": {"cell": {"a": 4.889}, "sites": [["N", "4a", 0.0338, 0.0338, 0.0338], ["H", "12b", -0.1405, 0.1336, 0.9781]], "relaxed_in": "r²SCAN+rVV10", "starting_structure": "a calculated one from the Materials Project"}, "values": {"band_gap_eV": 6.25, "gap_type": "direct", "valence_top_at": "Γ", "conduction_bottom_at": "Γ", "least_direct_gap_eV": 6.25, "band_gap_with_spin_orbit_eV": 6.25}, "ground_state": {"method": "r²SCAN+rVV10", "program": "dft", "energy_above_hull_meV_per_atom": 0, "band_gap_eV": 5.06, "magnetic_order": "none"}, "notes_on_the_results": {"notes": ["Spin–orbit coupling doesn't change the gap in r²SCAN on this structure, and so is taken not to change HSE06's.", "The remaining notes are on the crystal's structure and ground state.", "The crystal's relaxation moved far from the starting structure."]}, "run_times": {"this_property": ["HSE06 single point with band energies (16 atoms, 54 k-points, bands at 2 k-points): 9 s on 16 vCPUs (Intel Xeon).", "r²SCAN single point, 2 runs (16 atoms): 4 s (5×5×5 k-mesh) and 5 s (432 k-points) on 4 vCPUs (Intel Xeon).", "r²SCAN single point with band energies, 2 runs (16 atoms, 5×5×5 k-mesh): 5 s (bands at 35 k-points) and 5 s (bands at 2 k-points) on 4 vCPUs (Intel Xeon).", "r²SCAN+SOC single point with band energies (16 atoms, 5×5×5 k-mesh, with a search for the band edges over many further k-points): 10 s on 16 vCPUs (Intel Xeon).", "Together these used 6.3 vCPU-minutes.", "Of these, the runs added for a study of the band edges with spin–orbit coupling (methods run: r²SCAN, r²SCAN+SOC) used 3.9 vCPU-minutes.", "A calculation may also rest on runs that weren't added for it."]}}